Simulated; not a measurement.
{"formula": "NiTiTaO6", "space_group": "P4_2nm", "property": "magnetic ordering temperature, exchange couplings and magnons", "method": {"name": "r²SCAN+U (U = 2.4 eV on Ni and 1.4 eV on Ti) fit to collinear orders' energies, with a classical Monte Carlo", "program": "The DFT code and UppASD 6.0.2", "known_error": "On oxides and fluorides with a U it was mostly too low, and came within a quarter of the measured ordering temperature for 7 of 9 in our first test but only 1 of 11 in a second, where it gave 0.1 to 2 times the measured one, and it was far too high for a ferromagnetic iodide."}, "notes": ["These values belong to the calculated collinear order, which may well not be the real one, and another order would have others.", "The couplings are from the energies of collinear orders, with the relaxed crystal held. 14 runs were made, in cells of up to 36 atoms. The k-meshes have 50 to 100 points.", "The model leaves out anisotropy, which can hold a collinear order against a small gain.", "The Curie–Weiss temperature is much rougher than an ordering temperature, and can have the wrong sign where couplings compete.", "A coupling's neighbours are the number of such pairs that an atom of its first site has, on average.", "With the same couplings, quantum spins S would have mean-field and Curie–Weiss temperatures (S + 1)/S times as large as these classical ones.", "With a U the couplings and magnons may still be too strong. Classical spins order too low, which can hide that in the temperature.", "The values leave out spin–orbit coupling.", "The remaining notes are on the crystal's structure and ground state.", "In our tests on oxides, the gap in r²SCAN with a U missed measured ones by 0.5 eV on average, and was about as often too wide as too narrow.", "r²SCAN+U can choose the wrong magnetic order, or give one to a crystal that really has none."], "caution": "Some of these results are doubtful; see the notes after them.", "values": {"neel_temperature_K": null, "mean_field_temperature_K": null, "curie_weiss_temperature_K": 9.0, "model_keeps_the_order": false, "magnon_bandwidth_meV": null, "mean_spins_with_what_they_induce_μB": {"Ni": 1.0}, "chief_couplings": [{"pair": "Ni–Ni", "distance_Å": 5.51, "neighbours": 4, "spins": "half opposed", "J_meV": 1.67}, {"pair": "Ni–Ni", "distance_Å": 5.51, "neighbours": 4, "spins": "half opposed", "J_meV": 1.56}, {"pair": "Ni–Ni", "distance_Å": 6.58, "neighbours": 2, "spins": "opposed", "J_meV": -5.15}, {"pair": "Ni–Ni", "distance_Å": 8.84, "neighbours": 2, "spins": "parallel", "J_meV": -0.14}]}, "structure": {"cell": {"a": 4.649, "c": 8.836}, "sites": [["Ni", "2a", 0, 0, 0], ["Ti", "2a", 0, 0, 0.3337], ["Ta", "2a", 0, 0, 0.665], ["O", "4c", 0.1916, 0.1916, 0.4976], ["O", "4c", 0.1923, 0.1923, 0.1641], ["O", "4c", 0.195, 0.195, 0.8359]], "relaxed_in": "r²SCAN+U (U = 2.4 eV on Ni and 1.4 eV on Ti)", "starting_structure": "a calculated one from the Alexandria database"}, "ground_state": {"method": "r²SCAN+U", "program": "dft", "energy_above_hull_meV_per_atom": 75, "magnetic_order": "antiferromagnetic"}, "notes_on_the_results": {"notes": ["They are fitted to E = −Σ J e·e over pairs of unit vectors, so a positive J favours parallel spins. There are 5 couplings, out to 8.8 Å, which take in those of longer bonds. Of the couplings, 1 is too small to tell from none, and taken as none. The fit has no separate term for 3 bonds within that reach, the shortest at 6.58 Å, so their couplings are either missing or taken in by others. The fit misses the energies by 0.08 meV per spin, where those energies span 17 meV per spin.", "All of one atom's couplings add up to: Ni +10.0 meV. In such a sum each counts as positive where it favours this order. In the model, parallel spins lie 3.8 meV per spin above this order, with the structure held.", "Cooled in UppASD, the model ends in a spiral or canted state, 0.93 meV per spin below this order. That gain is 15.7% of the cooled state's energy. In that state the Ni–Ni pairs at 5.51 Å that are opposed in this order have a mean cosine of +0.29, and the Ni–Ni pairs at 5.51 Å that are parallel in this order have a mean cosine of +0.29.", "In a classical Monte Carlo (UppASD) the cooled state orders at 12 K, against 46 K in mean field. Since that state isn't the collinear order that was calculated, neither of its temperatures is given as a value."]}, "run_times": {"this_property": ["r²SCAN+U single point, 12 runs (36 atoms, spin-polarised): from 19 s (75 k-points) to 38 s (60 k-points) on 16 vCPUs (AMD EPYC), summing to 5.8 min.", "r²SCAN+U single point, 2 runs (18 atoms, 100 k-points, spin-polarised): 26 to 37 s each on 4 vCPUs (AMD EPYC).", "UppASD, classical Heisenberg Monte Carlo temperature scan with the model's ground state (4 spins and 24 couplings per cell, supercells of some thousands of spins): 37 s on 16 vCPUs (AMD EPYC).", "Together these used 1.8 vCPU-hours."]}}